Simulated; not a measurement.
{"formula": "TaCoSn", "space_group": "F-43m", "property": "point defect", "of": {"defect": "Ga on Sn's site"}, "method": {"name": "HSE06 supercell at one k-point, with the atoms held where r²SCAN left them after a search in PBEsol, and corrected for its size", "program": "VASP 6.6.1, with our DFT code for the band gap and the permittivities, and pydefect 0.10.1 for the correction"}, "notes": ["Charges from +1 to −1 were calculated, in a supercell of 48 atoms whose images lie 10.3 Å apart. There, at one mean-value k-point, away from Γ, VASP relaxed eight defect structures with PBEsol, and then, with r²SCAN, the best at each charge that the defect held. A relaxation stops, often at its first step in the second functional, once it is predicted to gain under 4 meV more in the first or 8 meV in the second, and that gain is counted. One that runs out of steps may have up to 50 meV left. The size correction (after Kumagai and Oba) uses a static permittivity of 29.", "Only the nearest neighbours are listed, so longer bonds may be left out.", "HSE06 may make the gap of a non-magnetic compound of Co far too wide, as it does pyrite's by over 1 eV, so levels may lie nearer one edge or both than is given.", "The remaining notes are on the crystal's structure and ground state.", "In an intermetallic compound, boride, carbide or silicide of a transition metal, the gap in r²SCAN can be too wide as well as too narrow."], "caution": "Some of these results are doubtful; see the notes after them.", "values": {"host_band_gap_eV": 1.52, "stable_charges": null, "transition_levels": [{"charges": "0/-1", "above_valence_band_eV": null, "below_conduction_band_eV": null}]}, "structure": {"cell": {"a": 5.919}, "sites": [["Ta", "4a", 0, 0, 0], ["Co", "4c", 0.25, 0.25, 0.25], ["Sn", "4b", 0.5, 0.5, 0.5]], "relaxed_in": "r²SCAN", "starting_structure": "a calculated one from the Materials Cloud three-dimensional crystals database, as copied in the data set Massive Atomic Diversity"}, "ground_state": {"method": "r²SCAN", "program": "our DFT code", "energy_above_hull_meV_per_atom": 0, "magnetic_order": "none"}, "notes_on_the_results": {"notes": ["VASP then ran HSE06 on three of the defect's structures and on the perfect cell, with the atoms held. Those are the states that were stable in r²SCAN or might become so, and the hybrid hasn't tested any other charge. The valence-band top is the perfect cell's highest level, moved by r²SCAN's step from its k-point to the true top, and the gap of 1.5 eV is HSE06's by our DFT code. These values leave out spin–orbit coupling, which narrows the ground state's gap by 0.02 eV.", "In a hybrid, at least one of this crystal's defects came out stable throughout the gap with its spin spread over many atoms. So the host's own atoms probably take moments in any cell that has spin, which then lies far too low beside those that were run without it. No charge or level here is settled.", "As the Fermi level rises through the gap, the defect's charge seems to go from 0 to −1. (0/−1) isn't settled, and came out 0.62 eV above the valence-band top and 0.90 eV below the conduction-band bottom. No positive state was found to be stable in the gap (though the crossing (+1/0) lies only 0.48 eV inside the valence band).", "Counting from the valence-band top, the study from r²SCAN's energies, in the same gap, has (0/−1) shallow, about 0.022 eV from the valence-band top by a hydrogen-like model.", "At a charge of −1, it has 4 Co at 2.53 Å and 6 Ta at 2.89 Å, where Sn had 4 Co at 2.56 Å and 6 Ta at 2.96 Å. At a charge of 0, with one unpaired electron and 56% of the atoms' spin on two Co, it has 4 Co at 2.51 to 2.55 Å and 6 Ta at 2.88 to 2.91 Å, where Sn had 4 Co at 2.56 Å and 6 Ta at 2.96 Å."], "on_the_method": {"known_error": "Only two deep acceptors' levels were checked, which were 0.06 and 0.13 eV deeper than measured."}}, "run_times": {"this_property": ["Our DFT code, r²SCAN single point (3 atoms, 6×6×6 k-mesh): 5 s on 4 vCPUs (Intel Xeon).", "Our DFT code, HSE06 single point with band energies (3 atoms, 7×7×7 k-mesh, bands at 4 k-points): 23 s on 16 vCPUs (Intel Xeon).", "Our DFT code, r²SCAN single point with band energies (3 atoms, 7×7×7 k-mesh, bands at 4 k-points): 5 s on 4 vCPUs (Intel Xeon).", "Our DFT code, r²SCAN DFPT Γ-point phonons, permittivity and Born charges with their ground state (3 atoms, 7×7×7 k-mesh, further k-points of its own for the field's response): 10 s on 4 vCPUs (Intel Xeon).", "pydefect, finite-size charge corrections, 10 runs: 2 to 4 s each on 4 vCPUs, summing to 24 s.", "Its runs, timed or not, include those on the perfect crystal, and the semilocal search for the defect's structures."]}}